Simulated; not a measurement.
{"film": "amorphous Y₂O₃", "gas": "O₂", "method": "Plane-wave PAW DFT in VASP 6.6.1, at Γ, in fixed periodic cells with one neutral molecule or atom of the gas. The learned potential PET-MAD-S 1.6, with D3, proposed the sites and paths, and chose the optimiser's steps. It knows no spin, so it was shown N₂ in place of O₂. The search can therefore miss places where O₂ takes an electron from the film or reacts with it. Any structure here was then relaxed on r²SCAN+rVV10's own forces, with a cutoff of 400 eV and VASP's standard PAW datasets for most non-metals. Those settings also gave the vibrations, and leave multiple bonds such as N₂'s about 1% too long. Energies are single points at those structures, with more accurate datasets and a cutoff of 600 eV, in r²SCAN+rVV10, rev-vdW-DF2, PBE0-D3(BJ) and r²SCAN. The last lacks long-range dispersion, and any of them may prefer another site or path than the first's. O₂ is held in its triplet. Energies have no zero-point or thermal term, unless they say so.", "cells": "The film is modelled by 6 periodic cells, with no surface, which were chosen from 12 for a low energy and a wide gap. First the learned potential PET-MAD-S 1.6 quenched them from the melt at a median of about 600 K/ps, with springs to keep hot anions from pairing. r²SCAN, in an earlier build of our DFT code, then aged each by keeping whichever of over 100 local disturbances lowered it, and r²SCAN+rVV10 relaxed it to zero stress. This case tried 5 of them, with their atoms relaxed again in VASP.", "check_against_measurements": "This case has no verdict of its own. r²SCAN+rVV10's medians, with zero-point energy, were compared with measurements by marks that were set beforehand. Plain, melt-quenched amorphous SiO₂ passes, against silica glass. For He, Ne, H₂, O₂, Ar and N₂ the barriers to diffusion are off by 0.11 eV (14%) on average, and the permeabilities, at 200 to 1,000 °C, by a factor of 5. With Kr too, the permeabilities' activation energies are off by 0.16 eV (19%). Ar's barriers are too high, and O₂'s and N₂'s too low. SiO₂ of ordinary density that was built by bond switching is too open: its permeabilities are about 30 times too high, and their activation energies just miss their mark of 25%. A looser set of four barriers to diffusion, whose real films may differ from these cells, is off by 44%, and misses its mark of 35%. He's in amorphous ZrSiO₄ is within 1%, and water's is too low by under 10% in SiO₂ and by about a quarter in porous SiCOH, but H₂'s in hydrogenated carbon is six times too high. Against membranes that probably have pores or defects, with no mark, the activation energies of He and H₂ in SiC:H are six to eight times too high, and in the most methylated SiCOH, He's is about 20% too high and CO₂'s a third of the measured one. So a deposited film may pass a gas far more easily than these cells do.", "known_errors": "These are of the barrier to permeation in r²SCAN+rVV10, with percentages of the values' mean size. A case's cells scatter by 0.42 eV (37%) on average, as a standard deviation, so a median of five is itself rough. In cells of 22 films, nearly all of light elements, eight k-points or single points in a second code (our DFT code) each moved it by under 0.01 eV (under 1%) on average. Relaxing at the final settings moved it by 0.02 eV (1%), mostly through one cell that fell by a fifth. In the learned potential, eight copies of the cell with one molecule lowered it by 0.04 eV (3%) on average, and by up to 0.12 eV, in the 20 that converged. A harder search from another seed gave the same value, to 0.03 eV, in 24 of 28 cells, a lower one in two, a higher one in one, and no path in one. ", "film_alone": {"atoms_in_a_cell": {"O": 63, "Y": 42}, "density_g_per_cm3": 5.09, "median_gap_at_Γ_eV": {"r²SCAN+rVV10": 4.14, "rev-vdW-DF2": 3.66, "PBE0-D3(BJ)": 5.94, "r²SCAN": 4.21}}, "definitions": "A cell's path is the lowest that was found on which the gas can go on without end, in any one direction, through the periodic film. A window is a narrow place between two voids, and a top is a maximum of the energy along a path. The barrier to permeation is the highest top's energy minus the free gas's, and is negative where the whole path lies below that. The barrier to diffusion is that top's energy minus the cell's lowest site's, for a gas that has come to equilibrium among the sites. The gas has to stay whole, with no new covalent bond, though it may bind to a metal's ion, and H₂O, NH₃, HF and H₂ to any cation. Nothing here includes pinholes, cracks, grain boundaries, pores wider than a cell or transport after a reaction, any of which can carry far more in a real film. The potential searched the windows, dropping any hop in which the gas reacts, and it alone shows that a path joins up. DFT converged those of its tops that could be the highest, and their rivals, and then relaxed to both sides of the highest. A ring is a loop of the film's bonds at that top. The gas is followed in straight lines from the top to the minima on both sides, and may cross the smallest ring well before or after the top, which counts only if that ring is still whole. A larger ring is also named if one was found around the gas at the top. A top's lowest vibration is taken for the one along the path, and is left out. The gas's vibrations are harmonic, with the film held. One whose force constant is negative or under 0.05 eV/Å² is listed as soft, and is raised to that wherever it's used. The film's strain energy is that of its atoms as they stand, with the gas taken away, minus the relaxed film's. Two of the film's atoms count as bonded up to 0.33 Å beyond their covalent radii's sum, but not a metal to a metal, Si or Ge, nor two cations that only share an edge. A bond is listed as broken or made only if their distance also changes by more than 0.5 Å.", "cells_with_a_value": 3, "doubts": ["Some of these results are doubtful; see the notes after them."], "median_barrier_to_permeation_eV": {"r²SCAN+rVV10": 2.5, "rev-vdW-DF2": 2.38, "PBE0-D3(BJ)": 2.99, "r²SCAN": 2.82}, "methods_with_dispersion_agree_on_that": {"on_the_sign": true, "spread_eV": 0.61, "as_a_percent_of_r²SCAN+rVV10's": 24}, "median_barrier_to_diffusion_eV": {"r²SCAN+rVV10": 2.09, "rev-vdW-DF2": 1.99, "PBE0-D3(BJ)": 2.2, "r²SCAN": 2.1}, "r²SCAN+rVV10's_medians_with_the_gas's_zero-point_energy_eV": {"permeation": 2.56, "diffusion": 2.11}, "rough_permeability": {"about": "By transition-state theory at each cell's highest top alone: (kT/h) × (q_top/q_gas) × exp(−E/kT) × L²/(3V) ÷ RT. E is the barrier to permeation with no zero-point energy, L the path's repeat and V the cell's volume. q_top is the partition function of the gas's vibrations there, less the lowest, and q_gas the free ideal gas's in a unit volume, both from the bottoms of their wells. Every method takes r²SCAN+rVV10's vibrations. For a dilute gas, the flux through a film is this times the difference in pressure, divided by the thickness. It leaves out other paths and tops, tunnelling, the film's own motion and any change in the film on heating. It's therefore uncertain by a power of ten at best, and by many where the barrier is high, the film is cold or the cells differ.", "median_log10_of_mol_per_m_s_Pa": {"25 °C": {"r²SCAN+rVV10": -59.1, "rev-vdW-DF2": -57.1, "PBE0-D3(BJ)": -67.4, "r²SCAN": -64.4}, "200 °C": {"r²SCAN+rVV10": -43.2, "rev-vdW-DF2": -41.9, "PBE0-D3(BJ)": -48.4, "r²SCAN": -46.6}, "400 °C": {"r²SCAN+rVV10": -35.1, "rev-vdW-DF2": -34.2, "PBE0-D3(BJ)": -38.8, "r²SCAN": -37.5}}, "r²SCAN+rVV10's_in_each_cell": {"25 °C": [-65.6, -59.1, -41.3], "200 °C": [-47.2, -43.2, -32.0], "400 °C": [-37.8, -35.1, -27.1]}}, "by_cell": {"cell 1": {"search": "The potential tried 70 windows and relaxed 188 hops among 133 sites, in 85,720 force calls. The path repeats after 15.3 Å. DFT was run at 2 of its 20 tops, and at 11 of rival paths.", "highest_top": {"energy_above_the_free_gas_eV": {"r²SCAN+rVV10": 2.92, "rev-vdW-DF2": 2.79, "PBE0-D3(BJ)": 3.49, "r²SCAN": 3.25}, "r²SCAN+rVV10": {"it_is": "the highest of a few structures that were relaxed across the path, as no saddle converged near the proposed one", "zero-point_energy_above_the_free_gas's_eV": 0.04, "gas's_wavenumbers_per_cm": [230, 310, 410, 420, 950], "gas's_bonds_Å": [1.38], "nearest_contacts_Å": "O···O 2.12, O···O 2.24, O···Y 2.30, O···Y 2.35, O···Y 2.39, O···Y 2.45", "gas's_Bader_charge": -0.95, "gas's_share_of_its_free_spin": 0.47, "from_its_centre_to_the_untouched_film's_nearest_atom_Å": 1.78, "film's_largest_move_Å": "O 1.22", "film's_strain_energy_eV": 2.63, "film's_bonds_changed": {"broken": {"Y–O": 1}, "made": {"Y–O": 1}}, "gas's_atoms_from_its_centre_Å": "O 0.02 0.49 -0.49; O -0.02 -0.49 0.49", "film's_atoms_within_4_Å_of_that_centre": "Y 1.62 1.62 0.87; O -0.33 -2.35 -0.72; Y 0.91 -0.74 -2.21; O -1.62 0.58 -1.83; Y -2.19 1.25 0.25; O 2.56 -0.06 -0.59; O -0.42 2.26 1.40; Y 2.02 -1.52 0.99; O -2.29 -0.45 1.76; O 1.03 -0.06 2.74; Y -1.02 0.84 3.19; Y -1.58 -3.10 1.10; O 2.48 2.87 -0.60"}}, "barrier_to_diffusion_eV": {"r²SCAN+rVV10": 2.83, "rev-vdW-DF2": 2.78, "PBE0-D3(BJ)": 2.66, "r²SCAN": 2.83}}, "cell 2": {"search": "The potential tried 70 windows and relaxed 122 hops among 120 sites, in 68,606 force calls. The path repeats after 11.5 Å. DFT was run at 4 of its 26 tops, and at 7 of rival paths.", "highest_top": {"energy_above_the_free_gas_eV": {"r²SCAN+rVV10": 2.5, "rev-vdW-DF2": 2.38, "PBE0-D3(BJ)": 2.99, "r²SCAN": 2.82}, "r²SCAN+rVV10": {"it_is": "a converged saddle", "zero-point_energy_above_the_free_gas's_eV": 0.06, "gas's_wavenumbers_per_cm": [280, 300, 380, 400, 1190], "gas's_bonds_Å": [1.288], "nearest_contacts_Å": "O···O 2.18, O···Y 2.33, O···Y 2.33, O···O 2.39, O···Y 2.41, O···Y 2.46", "gas's_Bader_charge": -0.64, "gas's_share_of_its_free_spin": 0.64, "from_its_centre_to_the_untouched_film's_nearest_atom_Å": 1.6, "film's_largest_move_Å": "Y 1.20", "film's_strain_energy_eV": 1.45, "film's_bonds_changed": {"broken": {"Y–O": 8}, "made": {"Y–O": 5}}, "gas's_atoms_from_its_centre_Å": "O -0.25 0.11 -0.58; O 0.25 -0.11 0.58", "film's_atoms_within_4_Å_of_that_centre": "O -1.85 1.33 0.26; O 1.88 1.54 0.01; O 1.83 -1.80 -0.62; O -1.67 -1.66 1.25; Y -0.28 2.48 -1.01; O -0.82 -2.13 -1.45; Y -2.56 -0.74 -0.60; Y 2.53 -0.35 1.02; Y -0.52 -0.33 2.78; Y 0.08 -2.85 0.46; O 0.59 1.41 -2.70; O 1.21 -1.84 2.21; Y 0.85 -1.94 -2.85; Y 2.69 1.08 -2.13; O -2.65 0.36 -2.56; Y -2.16 2.85 1.76"}}, "barrier_to_diffusion_eV": {"r²SCAN+rVV10": 2.09, "rev-vdW-DF2": 1.99, "PBE0-D3(BJ)": 2.2, "r²SCAN": 2.1}}, "cell 4": {"search": "The potential tried 71 windows and relaxed 14 hops among 60 sites, in 18,020 force calls. The path repeats after 11.6 Å. DFT was run at 1 of its 8 tops, and at 0 of rival paths. It found a dip beside the highest, and so searched on beyond that.", "highest_top": {"energy_above_the_free_gas_eV": {"r²SCAN+rVV10": 1.47, "rev-vdW-DF2": 1.38, "PBE0-D3(BJ)": 2.08, "r²SCAN": 1.78}, "r²SCAN+rVV10": {"it_is": "a converged saddle", "zero-point_energy_above_the_free_gas's_eV": 0.04, "gas's_wavenumbers_per_cm": [220, 280, 360, 410, 990], "gas's_bonds_Å": [1.349], "nearest_contacts_Å": "O···O 2.08, O···Y 2.32, O···O 2.46, O···Y 2.48, O···O 2.61, O···O 2.66", "gas's_Bader_charge": -0.76, "gas's_share_of_its_free_spin": 0.57, "from_its_centre_to_the_untouched_film's_nearest_atom_Å": 1.74, "film's_largest_move_Å": "O 0.45", "film's_strain_energy_eV": 0.97, "film's_bonds_changed": "none", "gas's_atoms_from_its_centre_Å": "O -0.57 0.19 0.30; O 0.57 -0.19 -0.30", "film's_atoms_within_4_Å_of_that_centre": "O -0.67 -1.69 1.18; Y 0.85 2.04 -0.91; Y 0.85 0.17 2.33; O 1.97 1.45 0.88; O -1.86 -0.43 -1.94; O -1.09 2.77 -0.26; O 1.41 0.81 -2.56; Y 0.19 -0.95 -2.91; Y -2.51 -1.84 -0.16; Y 1.27 -2.87 0.78; O 0.93 -2.74 -1.51; Y -3.07 1.36 -1.05; O 2.04 -1.69 2.35; O -0.42 1.95 2.95; O -3.89 -0.25 0.51"}}, "barrier_to_diffusion_eV": {"r²SCAN+rVV10": 1.55, "rev-vdW-DF2": 1.48, "PBE0-D3(BJ)": 1.56, "r²SCAN": 1.54}, "the_step_across_that_top_in_r²SCAN+rVV10": {"gas's_move_Å": 1.9, "film's_largest_move_Å": 0.3, "smallest_ring_found_that_the_gas_passes_through": "Y₄O₄", "top_above_the_minima_on_its_two_sides,_at_the_relaxations'_settings_eV": [0.09, 0.64]}}}, "notes_on_the_results": {"doubts": ["The gas broke up or bonded to the film in r²SCAN+rVV10's runs at 23 of 46 sites and tops. Those runs are left out. Many starts force it into tight places, so that share isn't a likelihood. Such a reaction could hold it more tightly, or carry it through in another form. A path also has to go round any hop in which it reacts, which can make the barrier far higher.", "There is no value in cell 3. r²SCAN+rVV10 was run at 8 of the proposed tops, which left no path whose highest top it had converged. The gas reacted at 7.", "There is no value in cell 5. r²SCAN+rVV10 was run at 1 of the proposed tops, which left no path whose highest top it had converged. The gas reacted at 1.", "A cell with no path may be one of the higher ones, which would leave the medians too low.", "In r²SCAN+rVV10 the gas reacts with the film on its way down from cell 1's highest top. That top is still counted, but the gas wouldn't stay whole on that path.", "At cell 1's highest top, the gas has taken 0.9 of an electron, so it's partly an ion, which semilocal functionals tend to favour.", "At cell 1's highest top, some of the gas's spin has passed to the film.", "In cell 1, r²SCAN+rVV10 failed at 1 of the proposed tops, which the path then had to avoid, so it may be too high.", "The search in cell 1 stopped at its limit, so a lower path is more likely to have been missed there.", "At cell 1's lowest site, the film has settled 1.57 eV below its first form, even with the gas taken out, so that energy counts from the settled film.", "At cell 1's lowest site, the gas has taken 0.5 of an electron, so it's partly an ion, which semilocal functionals tend to favour.", "At cell 1's lowest site, some of the gas's spin has passed to the film.", "In r²SCAN+rVV10 the gas reacts with the film on its way down from cell 2's highest top. That top is still counted, but the gas wouldn't stay whole on that path.", "At cell 2's highest top, the film has settled 0.04 eV below its first form, even with the gas taken out, so that energy counts from the settled film.", "At cell 2's highest top, the gas has taken 0.6 of an electron, so it's partly an ion, which semilocal functionals tend to favour.", "At cell 2's highest top, some of the gas's spin has passed to the film.", "In cell 2, r²SCAN+rVV10 confirmed no saddle at 2 of the path's tops, and slid well aside and below the proposal there, so the value may be too low.", "The search in cell 2 stopped at its limit, so a lower path is more likely to have been missed there.", "At cell 2's lowest site, the gas has taken 0.4 of an electron, so it's partly an ion, which semilocal functionals tend to favour.", "At cell 4's highest top, the gas has taken 0.8 of an electron, so it's partly an ion, which semilocal functionals tend to favour.", "At cell 4's highest top, some of the gas's spin has passed to the film.", "In r²SCAN+rVV10 the gas stops in a dip beside cell 4's highest top, and the top beyond that dip wasn't found, so the value is only a lower bound for that path.", "At cell 4's lowest site, the gas has taken 0.4 of an electron, so it's partly an ion, which semilocal functionals tend to favour."]}, "run_times": ["r²SCAN+rVV10 relaxation and vibrations of the free gas, in VASP (2 atoms): 442 s on 16 vCPUs (AMD EPYC).", "single points in r²SCAN+rVV10, then rev-vdW-DF2, then r²SCAN, then PBE0-D3(BJ), in VASP, 16 runs (2 to 107 atoms): 340 to 11,164 s each on 16 vCPUs (AMD EPYC, Intel Xeon).", "r²SCAN+rVV10 relaxation of the film alone, in VASP, 14 runs (105 atoms): 367 to 2,975 s each on 16 vCPUs (AMD EPYC, Intel Xeon).", "the search for sites and paths with the learned potential PET-MAD-S 1.6, 5 runs (107 atoms): 2,409 to 11,735 s each on 16 vCPUs (AMD EPYC, Intel Xeon).", "r²SCAN+rVV10 relaxation of the gas at a site, in VASP, 12 runs (107 atoms): 1,848 to 4,445 s each on 16 vCPUs (AMD EPYC, Intel Xeon).", "r²SCAN+rVV10 search for the saddle at a top, in VASP, 35 runs (107 atoms): 1,226 to 18,347 s each on 16 vCPUs (AMD EPYC, Intel Xeon).", "r²SCAN+rVV10 relaxations from both sides of the highest top, in VASP, 3 runs (107 atoms): 2,441 to 8,925 s each on 16 vCPUs (AMD EPYC, Intel Xeon).", "single points in r²SCAN+rVV10, in VASP, 8 runs (105 atoms): 404 to 654 s each on 16 vCPUs (AMD EPYC, Intel Xeon).", "r²SCAN+rVV10 vibrations of the gas in the held film, in VASP, 8 runs (107 atoms): 2,555 to 5,170 s each on 16 vCPUs (AMD EPYC, Intel Xeon)."]}